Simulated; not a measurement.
{"material": "amorphous Al₀.₇Nb₀.₃O₁.₈ on monolayer WS₂", "family": "amorphous insulators on monolayer channels", "design": {"channel": "WS2", "host": "Al", "guest": "Nb", "share": 0.3, "nitrogen": 0}, "what": "one periodic stack of amorphous Al₀.₇Nb₀.₃O₁.₈ and monolayer WS₂, with two interfaces", "formula": "Al31Nb13W12H8O83S24", "method": "A stack is periodic, with one perfect trigonal prismatic sheet of 12 formula units between the two faces of a film of the insulator. The film was melted and quenched alone by the learned potential PET-MAD, with every mass set to 25 u, and four hydrogens on each face, which extra anions balance (two H₂O in an oxide). Restraints kept it within 21 Å, the anions apart, and each hydrogen on an anion near its face. That potential, with D3's dispersion, laid the sheet on the film and set the stack's height. Then r²SCAN+rVV10 relaxed its atoms for up to about eight steps at Γ, and r²SCAN at one other k-point lined up the sheet and the film's middle by the potentials at their atoms. The insulator's edges are medians over 6 cells of the glass alone, which PET-MAD quenched and r²SCAN relaxed. They are from PBE0 with 1/ε∞ of exact exchange, in one snapshot of PET-MAD's zero-point and 300 K vibrations. The sheet is cut from the 2H crystal, as r²SCAN+rVV10 relaxes that. Its edges are the free sheet's in HSE06, each moved as spin–orbit coupling moves r²SCAN's. The code is our DFT code, but for the crystal, the spin–orbit shifts and the glass's ε∞, which are VASP's.", "check_against_measurements": {"summary": "This method failed its check, against 20 barriers for holes by photoemission on MoS₂ and WS₂ of one or more layers. A change of insulator was 1.31 eV off (root mean square), where 0.5 was allowed and predicting no change gives 1.28. The values were 1.0 eV off, and the worst, one each of TiO₂ and ZnO, 2.5 eV. Three changes of channel on silica were 0.95 eV off, against 0.57. Six conduction edges by internal photoemission were from 0.4 eV too low to 1.4 eV too high. These figures are from before hydrogen was tethered to the anions in the melt. The channel's gap, which the barrier for electrons subtracts, is unchecked, as are the density, the permittivity and the bonds.", "properties": {}}, "caveats": ["The barriers rest on the dipoles of the film's faces, which the potential and the assumed amount of hydrogen set, and the standard errors leave that out. The potential feels no long-range field, and nothing keeps a film unpolarised. So a stack's barriers are for the film's middle, between faces whose own can differ by 2 eV. An insulator that is grown on a sheet may meet it quite differently, and its screening of the sheet's gap isn't included.", "A stack has a gap if r²SCAN gives it over 0.3 eV at its one k-point. The others are averaged in, and the mean is unsound if they are the majority.", "By our own rule, a cell is partly crystallised if its cations' strongest Bragg peak is over half a perfect crystal's. Glassy ones have 0.15 to 0.4 of it, and some lie between.", "The hybrid's gaps of these glasses can miss those of real films by about 2 eV either way. Silica's is 9.9 eV against a measured 8.9 (Afanas'ev and Stesmans, 2000).", "The quick quench leaves defects in some films, such as molecules of water, or silicon with under four anions."], "against_photoemission": "This very pair wasn't compared. In the check's Al₂O₃ on monolayer WS₂, the barrier for holes is 0.32 eV above one group's measured value. This design may miss by another amount.", "this_stack": {"electron_barrier_ev": 0.466, "hole_barrier_ev": 3.439, "r2scan_gap_at_one_k_point_ev": 1.531}, "mean_of_all_stacks": {"electron_barrier_ev": 0.764, "hole_barrier_ev": 3.139, "percent_with_a_gap": 100.0}, "partly_crystallised": false, "strongest_bragg_peak_of_the_cations": 0.254, "closest_pair_across_without_hydrogen": {"atoms": "S–O", "angstrom": 2.97}, "hydrogens_on_no_anion": 0, "quench_ps": 14.7, "structure_from_learned_potential": {"lattice_angstrom": [[10.97, 0.0, 0.0], [-5.485, 9.5, 0.0], [0.0, 0.0, 27.248]], "sites_fractional": [["W", 0.1744, 0.6732, 0.0584], ["S", 0.8415, 0.3392, 0.9999], ["S", 0.8413, 0.3386, 0.1148], ["W", 0.3409, 0.0057, 0.0576], ["S", 0.0082, 0.6716, 0.0006], ["S", 0.007, 0.6724, 0.1151], ["W", 0.1743, 0.1724, 0.057], ["S", 0.8405, 0.8382, 1.0], ["S", 0.8417, 0.8403, 0.1149], ["W", 0.3417, 0.5058, 0.0581], ["S", 0.008, 0.1729, 0.9997], ["S", 0.0077, 0.1713, 0.1139], ["W", 0.5084, 0.8395, 0.0578], ["S", 0.1754, 0.5077, 0.0015], ["S", 0.1739, 0.5052, 0.1151], ["W", 0.5073, 0.3389, 0.0577], ["S", 0.1743, 0.0054, 0.0], ["S", 0.1737, 0.0062, 0.1145], ["W", 0.6751, 0.6723, 0.0581], ["S", 0.3412, 0.3404, 0.0003], ["S", 0.3396, 0.3381, 0.115], ["W", 0.8408, 0.0055, 0.057], ["S", 0.5088, 0.6722, 0.0013], ["S", 0.508, 0.6731, 0.1153], ["W", 0.6747, 0.1725, 0.0574], ["S", 0.341, 0.8385, 0.0008], ["S", 0.3418, 0.8399, 0.1152], ["W", 0.8406, 0.5051, 0.0577], ["S", 0.5074, 0.1724, 0.0003], ["S", 0.5077, 0.1723, 0.1149], ["W", 0.0072, 0.8386, 0.0575], ["S", 0.6741, 0.5056, 0.0004], ["S", 0.674, 0.5052, 0.1151], ["W", 0.0071, 0.3383, 0.0574], ["S", 0.6736, 0.0053, 0.9999], ["S", 0.6754, 0.0066, 0.1147], ["Nb", 0.9671, 0.8687, 0.613], ["Nb", 0.2429, 0.7518, 0.5778], ["O", 0.6266, 0.1391, 0.5742], ["Al", 0.4352, 0.1983, 0.742], ["O", 0.1037, 0.5263, 0.8286], ["O", 0.5149, 0.3274, 0.3861], ["O", 0.619, 0.3156, 0.49], ["Nb", 0.2756, 0.625, 0.6807], ["O", 0.8086, 0.4049, 0.57], ["Al", 0.6344, 0.2927, 0.5502], ["O", 0.7899, 0.791, 0.6368], ["Al", 0.1524, 0.1786, 0.6428], ["Nb", 0.9519, 0.4057, 0.5348], ["Al", 0.7144, 0.2943, 0.4454], ["O", 0.8685, 0.7994, 0.7491], ["Al", 0.517, 0.6406, 0.5099], ["O", 0.4234, 0.8934, 0.4081], ["O", 0.3749, 0.301, 0.7716], ["O", 0.3487, 0.8053, 0.8264], ["O", 0.1006, 0.3156, 0.7968], ["O", 0.8199, 0.0632, 0.5264], ["O", 0.0849, 0.2196, 0.4519], ["O", 0.2404, 0.5837, 0.5998], ["Al", 0.4305, 0.7384, 0.4112], ["Al", 0.6809, 0.7423, 0.3524], ["O", 0.2914, 0.7178, 0.743], ["O", 0.241, 0.4495, 0.2835], ["O", 0.7987, 0.917, 0.8393], ["O", 0.8669, 0.2355, 0.8579], ["O", 0.8603, 0.2868, 0.4781], ["O", 0.7471, 0.4373, 0.3213], ["Al", 0.1951, 0.43, 0.8461], ["O", 0.2445, 0.7808, 0.6518], ["O", 0.7907, 0.503, 0.6765], ["O", 0.08, 0.1789, 0.6976], ["Nb", 0.6358, 0.9816, 0.5519], ["O", 0.0567, 0.414, 0.4012], ["O", 0.0102, 0.2618, 0.2158], ["Al", 0.3883, 0.9484, 0.4661], ["Al", 0.2163, 0.432, 0.5654], ["O", 0.5383, 0.5664, 0.3312], ["O", 0.9538, 0.7285, 0.4619], ["O", 0.8893, 0.407, 0.7614], ["O", 0.5476, 0.9682, 0.4915], ["Al", 0.6127, 0.7531, 0.6231], ["Al", 0.4463, 0.1942, 0.6355], ["O", 0.0253, 0.3317, 0.5769], ["Al", 0.2625, 0.9504, 0.6687], ["O", 0.3998, 0.4982, 0.5464], ["Al", 0.6169, 0.0039, 0.3846], ["O", 0.6126, 0.0037, 0.8117], ["O", 0.5409, 0.7261, 0.7806], ["O", 0.754, 0.6455, 0.3809], ["O", 0.3987, 0.6429, 0.4656], ["O", 0.9143, 0.7922, 0.5445], ["O", 0.8521, 0.1391, 0.769], ["Nb", 0.8988, 0.1044, 0.4599], ["O", 0.9521, 0.3787, 0.3006], ["O", 0.6406, 0.1623, 0.404], ["O", 0.0231, 0.6468, 0.3635], ["O", 0.2842, 0.0218, 0.7304], ["O", 0.0901, 0.7741, 0.7881], ["O", 0.6046, 0.5582, 0.7394], ["O", 0.8099, 0.8765, 0.3198], ["O", 0.0539, 0.6081, 0.5368], ["O", 0.4542, 0.0466, 0.6526], ["O", 0.2633, 0.1019, 0.6385], ["Nb", 0.4217, 0.4862, 0.7679], ["Al", 0.8989, 0.6442, 0.4065], ["O", 0.0599, 0.4856, 0.6771], ["O", 0.5872, 0.2092, 0.761], ["O", 0.266, 0.3406, 0.3722], ["Al", 0.1859, 0.6895, 0.7982], ["O", 0.3492, 0.369, 0.4594], ["Nb", 0.9494, 0.455, 0.3604], ["Nb", 0.0664, 0.9004, 0.7505], ["Al", 0.6273, 0.4956, 0.683], ["O", 0.1602, 0.3764, 0.906], ["Al", 0.6302, 0.4767, 0.3539], ["O", 0.5633, 0.9548, 0.723], ["Al", 0.0671, 0.3266, 0.2737], ["O", 0.8194, 0.4551, 0.4127], ["O", 0.3612, 0.0919, 0.4599], ["O", 0.0158, 0.0496, 0.6044], ["O", 0.3041, 0.4884, 0.7186], ["Al", 0.8498, 0.0443, 0.3313], ["Al", 0.8242, 0.7682, 0.4884], ["O", 0.3034, 0.2176, 0.2862], ["O", 0.8807, 0.9296, 0.46], ["O", 0.3877, 0.6909, 0.9053], ["O", 0.022, 0.1708, 0.3126], ["Al", 0.4434, 0.4267, 0.5949], ["Nb", 0.8716, 0.3972, 0.6948], ["Nb", 0.2319, 0.4386, 0.4386], ["O", 0.2607, 0.337, 0.6111], ["Nb", 0.7254, 0.7551, 0.7993], ["O", 0.5056, 0.3073, 0.585], ["Al", 0.4825, 0.85, 0.7778], ["O", 0.5976, 0.8213, 0.3844], ["O", 0.6556, 0.6415, 0.4817], ["Al", 0.6726, 0.1149, 0.7564], ["Nb", 0.3499, 0.2206, 0.4202], ["Al", 0.9558, 0.3495, 0.8097], ["O", 0.3706, 0.5086, 0.8316], ["O", 0.5682, 0.5574, 0.6327], ["O", 0.4571, 0.7072, 0.6601], ["O", 0.6595, 0.9436, 0.6245], ["O", 0.6843, 0.0465, 0.3191], ["O", 0.8212, 0.0768, 0.3952], ["O", 0.5976, 0.7723, 0.5567], ["O", 0.7473, 0.2, 0.6842], ["Al", 0.6033, 0.0295, 0.664], ["Al", 0.0583, 0.7683, 0.5169], ["Al", 0.0305, 0.1699, 0.7571], ["O", 0.424, 0.8696, 0.5734], ["O", 0.071, 0.046, 0.7842], ["O", 0.4985, 0.3104, 0.6852], ["Al", 0.7843, 0.0674, 0.8328], ["O", 0.2077, 0.0894, 0.3793], ["Al", 0.1853, 0.1869, 0.3326], ["O", 0.161, 0.45, 0.5015], ["O", 0.7012, 0.6228, 0.8388], ["O", 0.3169, 0.5858, 0.3799], ["O", 0.1296, 0.8437, 0.5823], ["O", 0.065, 0.8695, 0.6761], ["Al", 0.3493, 0.492, 0.3329], ["O", 0.2408, 0.8306, 0.5022], ["H", 0.0221, 0.324, 0.1894], ["H", 0.296, 0.2588, 0.2561], ["H", 0.6903, 0.1338, 0.3093], ["H", 0.7475, 0.4263, 0.2864], ["H", 0.3067, 0.6154, 0.9219], ["H", 0.0602, 0.3228, 0.9122], ["H", 0.3708, 0.7874, 0.8597], ["H", 0.4259, 0.6427, 0.8863]]}, "structure_after_r2scan": {"lattice_angstrom": [[10.97, 0.0, 0.0], [-5.485, 9.5, 0.0], [0.0, 0.0, 27.248]], "sites_fractional": [["W", 0.1841, 0.6701, 0.061], ["S", 0.8507, 0.3362, 0.0025], ["S", 0.8506, 0.3355, 0.1176], ["W", 0.3507, 0.0029, 0.0604], ["S", 0.0177, 0.6693, 0.0029], ["S", 0.0167, 0.6698, 0.1181], ["W", 0.1844, 0.1694, 0.0595], ["S", 0.8502, 0.8348, 0.0024], ["S", 0.851, 0.8369, 0.1178], ["W", 0.351, 0.5027, 0.0606], ["S", 0.0171, 0.1691, 0.002], ["S", 0.0176, 0.1676, 0.1166], ["W", 0.5173, 0.8359, 0.0604], ["S", 0.1849, 0.5049, 0.0037], ["S", 0.1836, 0.502, 0.1182], ["W", 0.5173, 0.3361, 0.0603], ["S", 0.1842, 0.0021, 0.0024], ["S", 0.1838, 0.0034, 0.1176], ["W", 0.6845, 0.6692, 0.0606], ["S", 0.3517, 0.3373, 0.0025], ["S", 0.3499, 0.335, 0.1178], ["W", 0.8503, 0.0021, 0.0596], ["S", 0.5184, 0.6691, 0.0033], ["S", 0.5177, 0.6695, 0.1182], ["W", 0.6839, 0.1691, 0.06], ["S", 0.3503, 0.8362, 0.0032], ["S", 0.3513, 0.8369, 0.1183], ["W", 0.8508, 0.5027, 0.0603], ["S", 0.5171, 0.1694, 0.0026], ["S", 0.5177, 0.1695, 0.1178], ["W", 0.0172, 0.8362, 0.0602], ["S", 0.6842, 0.5027, 0.0028], ["S", 0.684, 0.5022, 0.1181], ["W", 0.0174, 0.3356, 0.06], ["S", 0.6829, 0.002, 0.0023], ["S", 0.6848, 0.0029, 0.1176], ["Nb", 0.965, 0.8691, 0.6142], ["Nb", 0.2392, 0.7521, 0.5778], ["O", 0.6254, 0.1405, 0.5746], ["Al", 0.4395, 0.2042, 0.7409], ["O", 0.1044, 0.5317, 0.8294], ["O", 0.5095, 0.3277, 0.3854], ["O", 0.6086, 0.3083, 0.4888], ["Nb", 0.2747, 0.6247, 0.681], ["O", 0.8034, 0.4074, 0.5668], ["Al", 0.6291, 0.2906, 0.5489], ["O", 0.7868, 0.7911, 0.6373], ["Al", 0.1518, 0.1781, 0.643], ["Nb", 0.9486, 0.4062, 0.5336], ["Al", 0.7084, 0.293, 0.4447], ["O", 0.8739, 0.807, 0.7481], ["Al", 0.5122, 0.6406, 0.5093], ["O", 0.4211, 0.8957, 0.4074], ["O", 0.3831, 0.3079, 0.7719], ["O", 0.3504, 0.8055, 0.8264], ["O", 0.0968, 0.3199, 0.7966], ["O", 0.816, 0.0621, 0.5249], ["O", 0.0826, 0.2201, 0.4505], ["O", 0.2351, 0.5833, 0.6001], ["Al", 0.4281, 0.7404, 0.411], ["Al", 0.6781, 0.7431, 0.3522], ["O", 0.2891, 0.7207, 0.7425], ["O", 0.2343, 0.452, 0.2836], ["O", 0.7922, 0.9127, 0.8381], ["O", 0.8615, 0.2343, 0.8562], ["O", 0.8544, 0.285, 0.4775], ["O", 0.7421, 0.4377, 0.3213], ["Al", 0.1979, 0.4352, 0.8451], ["O", 0.2433, 0.7824, 0.6515], ["O", 0.7902, 0.5016, 0.6744], ["O", 0.0851, 0.176, 0.6992], ["Nb", 0.633, 0.9823, 0.551], ["O", 0.0528, 0.414, 0.4007], ["O", 0.9955, 0.2548, 0.2178], ["Al", 0.3841, 0.9499, 0.4654], ["Al", 0.2114, 0.4325, 0.5655], ["O", 0.5344, 0.5678, 0.3307], ["O", 0.9494, 0.7294, 0.4621], ["O", 0.8873, 0.4072, 0.7618], ["O", 0.5448, 0.9734, 0.4908], ["Al", 0.6104, 0.7533, 0.6219], ["Al", 0.4455, 0.1948, 0.6342], ["O", 0.0198, 0.3318, 0.5765], ["Al", 0.2619, 0.952, 0.6686], ["O", 0.3945, 0.4988, 0.5457], ["Al", 0.614, 0.0056, 0.383], ["O", 0.611, 0.0067, 0.8102], ["O", 0.5419, 0.7314, 0.776], ["O", 0.7489, 0.6451, 0.3809], ["O", 0.3934, 0.646, 0.4659], ["O", 0.9115, 0.7956, 0.5446], ["O", 0.8489, 0.1309, 0.7672], ["Nb", 0.8956, 0.1054, 0.4583], ["O", 0.9467, 0.3811, 0.3006], ["O", 0.6417, 0.1661, 0.4014], ["O", 0.0168, 0.6447, 0.3641], ["O", 0.2869, 0.0281, 0.7299], ["O", 0.0945, 0.7829, 0.789], ["O", 0.6082, 0.5685, 0.7345], ["O", 0.8091, 0.8762, 0.32], ["O", 0.0507, 0.6089, 0.5361], ["O", 0.4532, 0.0478, 0.6519], ["O", 0.2628, 0.1024, 0.637], ["Nb", 0.4291, 0.4931, 0.7672], ["Al", 0.8933, 0.6439, 0.407], ["O", 0.0596, 0.4865, 0.6778], ["O", 0.5934, 0.2155, 0.7576], ["O", 0.2628, 0.3414, 0.371], ["Al", 0.1869, 0.6943, 0.7987], ["O", 0.3458, 0.3726, 0.4584], ["Nb", 0.941, 0.4531, 0.3604], ["Nb", 0.0711, 0.9101, 0.7517], ["Al", 0.6284, 0.4985, 0.68], ["O", 0.1705, 0.3775, 0.9042], ["Al", 0.6253, 0.4774, 0.3534], ["O", 0.5611, 0.9571, 0.7217], ["Al", 0.0611, 0.3289, 0.2735], ["O", 0.8139, 0.4561, 0.4139], ["O", 0.3554, 0.0921, 0.4579], ["O", 0.0128, 0.0499, 0.6055], ["O", 0.3053, 0.4907, 0.7187], ["Al", 0.8465, 0.0437, 0.3297], ["Al", 0.8204, 0.7703, 0.4886], ["O", 0.2986, 0.2186, 0.2847], ["O", 0.8779, 0.9306, 0.4589], ["O", 0.3876, 0.6925, 0.9062], ["O", 0.0177, 0.1731, 0.3124], ["Al", 0.4388, 0.4254, 0.5935], ["Nb", 0.8706, 0.3972, 0.6952], ["Nb", 0.2273, 0.4404, 0.438], ["O", 0.2568, 0.3367, 0.6106], ["Nb", 0.7228, 0.7571, 0.7955], ["O", 0.5006, 0.306, 0.5833], ["Al", 0.4811, 0.8533, 0.7768], ["O", 0.5951, 0.8225, 0.3844], ["O", 0.6515, 0.6429, 0.481], ["Al", 0.6746, 0.1166, 0.755], ["Nb", 0.3433, 0.2215, 0.4189], ["Al", 0.9556, 0.3578, 0.8118], ["O", 0.3721, 0.5186, 0.8288], ["O", 0.5667, 0.5579, 0.6296], ["O", 0.4549, 0.7077, 0.6587], ["O", 0.6572, 0.9441, 0.6233], ["O", 0.6787, 0.0398, 0.3176], ["O", 0.8176, 0.0766, 0.3937], ["O", 0.5958, 0.7737, 0.5555], ["O", 0.7505, 0.201, 0.6827], ["Al", 0.6026, 0.0314, 0.6629], ["Al", 0.0543, 0.7701, 0.5171], ["Al", 0.0301, 0.1725, 0.758], ["O", 0.4206, 0.8673, 0.5721], ["O", 0.0741, 0.0522, 0.7869], ["O", 0.4973, 0.3133, 0.6832], ["Al", 0.7822, 0.0663, 0.8316], ["O", 0.2033, 0.0905, 0.3775], ["Al", 0.1809, 0.1886, 0.3309], ["O", 0.1559, 0.4502, 0.5012], ["O", 0.6789, 0.6101, 0.8308], ["O", 0.3151, 0.5869, 0.3801], ["O", 0.1244, 0.8421, 0.5828], ["O", 0.0659, 0.8739, 0.6764], ["Al", 0.345, 0.4935, 0.3319], ["O", 0.237, 0.8342, 0.5021], ["H", 0.9822, 0.3064, 0.192], ["H", 0.2886, 0.2455, 0.2521], ["H", 0.6693, 0.109, 0.2989], ["H", 0.747, 0.4294, 0.2864], ["H", 0.3098, 0.6177, 0.9243], ["H", 0.0747, 0.3174, 0.9144], ["H", 0.3719, 0.7853, 0.8596], ["H", 0.4349, 0.6466, 0.8916]]}, "definitions": "The barrier for holes is the channel's valence edge less the insulator's, and that for electrons is the insulator's conduction edge less the channel's. By our own rule, the glass's valence edge passes over one filled level for every 20 anions, which in oxides usually puts it 0.2 to 0.7 eV under the highest, and with nitrogen can put it further. Its conduction edge passes over up to as many empty levels that are spread over fewer than ten atoms.", "run_times": ["r²SCAN and HSE06 on the channel in our DFT code, 2 runs (3 to 12 atoms): 22 to 28 s each on 16 vCPUs (AMD EPYC, Intel Xeon).", "melt, quench and vibrations of the glass with PET-MAD, 6 runs (112 atoms): 2,189 to 4,916 s each on 4 vCPUs (AMD EPYC).", "r²SCAN relaxation of the glass in our DFT code, 6 runs (112 atoms): 214 to 673 s each on 16 vCPUs (AMD EPYC, Intel Xeon).", "levels of the glass in our DFT code, once with HSE06 and twice with dielectric-dependent PBE0, 6 runs (112 atoms): 176 to 560 s each on 16 vCPUs (AMD EPYC, Intel Xeon).", "melt and quench of the film with PET-MAD, 16 runs (135 atoms): 810 to 2,739 s each on 4 vCPUs (AMD EPYC, Intel Xeon).", "relaxation of the sheet on the film with PET-MAD and D3, 16 runs (171 atoms): 274 to 690 s each on 4 vCPUs (AMD EPYC, Intel Xeon).", "r²SCAN+rVV10 relaxation of the stack in our DFT code, 16 runs (171 atoms): 51 to 318 s each on 16 vCPUs (AMD EPYC, Intel Xeon)."]}